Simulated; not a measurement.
{"formula": "Zr4CuSnC2", "space_group": "P-6m2", "property": "Mössbauer parameters", "of": {"nucleus": "119Sn"}, "method": {"name": "r²SCAN", "program": "dft", "known_error": "In our tests its isomer shifts missed 27 measured ones by 0.12 mm/s on average, and its splittings were typically a quarter off, and too large for tin(II)."}, "notes": ["The parameters are for atoms at rest. Velocities are for the γ ray of 23.87 keV. The splitting has the sign of eQVzz, for the excited level's tabulated quadrupole moment Q of −132 mb (Stone, IAEA, INDC(NDS)-0833, 2021).", "The isomer shift is against CaSnO₃ or SnO₂, from the density at the nucleus by a straight line that is fitted to the measured shifts of 27 sites. How well it ranks similar crystals hasn't been tested.", "Spin–orbit coupling is left out, which can move the gradients at and beside Sn. In our tests it moved some heavy elements' by next to nothing, and Bi's in Bi₂Se₃ by over half."], "values": {"sites": {"Sn": {"isomer_shift_mm_per_s": 2.07, "quadrupole_splitting_mm_per_s": 2.57, "Vzz_1e21_V_per_m2": -31.0, "asymmetry": 0, "Vzz_axis": "along c"}}}, "structure": {"cell": {"a": 3.353, "c": 13.978}, "sites": [["Zr", "2g", 0, 0, 0.3264], ["Zr", "2h", "1/3", "2/3", 0.1441], ["Cu", "1a", 0, 0, 0], ["Sn", "1d", "1/3", "2/3", 0.5], ["C", "2i", "2/3", "1/3", 0.2376]], "relaxed_in": "r²SCAN", "starting_structure": "a calculated one from the Open Quantum Materials Database"}, "ground_state": {"method": "r²SCAN", "program": "dft", "energy_above_hull_meV_per_atom": 107, "magnetic_order": "none"}, "notes_on_the_results": {"notes": ["By Löwdin's projections, Sn's valence shell holds 1.45 s and 2.87 p electrons, of which the p orbital along the axis of Vzz holds 1.22 electrons, and the two across it 0.82 each on average. These counts move charge from anions to cations, so they compare only between sites with like neighbours, and to about 0.03 electron. In our tests such counts followed large changes of a gradient, but not always those of about 10%. In a few test crystals an s electron was worth about +3.6 mm/s of shift, and a p electron −0.4."]}, "run_times": {"this_property": ["r²SCAN single point with electric field gradients (8 atoms, 3,456 k-points): 29 s on 16 vCPUs (Intel Xeon).", "r²SCAN single point with electric field gradients (8 atoms, 1,805 k-points): 59 s on 4 vCPUs (Intel Xeon).", "r²SCAN single point (8 atoms, 900 k-points): 47 s on 4 vCPUs (Intel Xeon).", "Together these used 15 vCPU-minutes."]}}